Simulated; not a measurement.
{"formula": "CaCO3·6H2O", "space_group": "C2/c", "property": "effective masses", "method": {"name": "r²SCAN+rVV10 without spin–orbit coupling or phonons, as the bare bands' conductivity masses, averaged over each edge's carriers at 300 K", "program": "The DFT code and BoltzTraP2 26.3.1"}, "notes": ["A carrier's mass is the harmonic mean over directions.", "The distance to the next band is the least at one k-point, among the states within 0.1 eV of the edge.", "A density-of-states mass gives the effective density of states at 300 K, and can lie under the conductivity mass where a band isn't parabolic.", "Values are capped at 50 mₑ. A heavier mass is only rough, and the interpolation's noise can make it far too light.", "Coordinates of k are in the reciprocal axes of the conventional cell.", "The remaining notes are on the crystal's structure and ground state.", "In a crystal of molecules, the gap in r²SCAN+rVV10 was typically 35 to 45% narrower than by G₀W₀ in our tests."], "caution": "Some of these results are doubtful; see the notes after them.", "structure": {"cell": {"a": 8.599, "b": 8.222, "c": 10.83, "beta": 110.64}, "sites": [["Ca", "4e", 0, 0.1496, 0.25], ["H", "8f", 0.0779, 0.1901, 0.0012], ["H", "8f", 0.1567, 0.3394, 0.0945], ["H", "8f", 0.1289, 0.4941, 0.334], ["H", "8f", 0.1257, 0.3974, 0.6498], ["H", "8f", 0.1857, 0.4075, 0.5266], ["H", "8f", 0.2149, 0.1155, 0.6418], ["C", "4e", 0, 0.8064, 0.25], ["O", "4e", 0, 0.6503, 0.25], ["O", "8f", 0.0242, 0.1135, 0.6561], ["O", "8f", 0.1242, 0.2252, 0.094], ["O", "8f", 0.1729, 0.3852, 0.3636], ["O", "8f", 0.2097, 0.4445, 0.618]], "relaxed_in": "r²SCAN+rVV10", "starting_structure": "a measured one from the Crystallography Open Database"}, "values": {"electron_mass_mₑ": 0.59, "electron_masses_by_direction_mₑ": {"at 10° from c": 0.52, "along b": 0.56, "at 10° from the normal to the bc plane": 0.71}, "electron_density_of_states_mass_mₑ": 0.58, "effective_density_of_conduction_states_at_300_K_per_cm3": 1.1e+19, "conduction_bottom_at": "Γ", "distance_to_the_next_conduction_band_eV": 0.95, "hole_mass_mₑ": "over 50", "hole_masses_by_direction_mₑ": {"at 10° from c": "over 50", "along b": "over 50", "at 10° from the normal to the bc plane": "over 50"}, "hole_density_of_states_mass_mₑ": 36, "effective_density_of_valence_states_at_300_K_per_cm3": 5.3e+21, "valence_top_at": "zone-boundary point k = (0, 1, 0)", "distance_to_the_next_valence_band_eV": 0.0}, "ground_state": {"method": "r²SCAN+rVV10", "program": "dft", "energy_above_hull_meV_per_atom": 0, "magnetic_order": "none"}, "notes_on_the_results": {"notes": ["The valence band comes within 0.02 eV of its top at Γ too.", "Holes, whose edge lies at the zone-boundary point k = (0, 1, 0): 180 mₑ at 10° from c, 220 along b and 670 at 10° from the normal to the bc plane, with a harmonic mean of 260. Their band comes within 0.02 eV of that edge at Γ, where the gap counts as direct. Their density-of-states mass, with all bands and valleys, is 35.7 mₑ. At the edge's own wavevector, the next band lies 0.03 eV lower. Among the states within 0.1 eV of the edge, that vertical distance falls to zero.", "A check of the slopes at some points suggests that the interpolation makes the holes about 10% too heavy.", "The remaining notes are on the crystal's structure and ground state.", "Its volume ends 7% smaller than in the measured structure from which it began. The calculation leaves out thermal and zero-point expansion."], "on_the_method": {"known_error": "We have no test on crystals of molecules or on bands as narrow as its holes', whose masses depend strongly on the functional, and whose real carriers often hop as small polarons."}}, "run_times": {"this_property": ["r²SCAN+rVV10 single point with band energies, 6 runs (46 atoms, 30 k-points): from 5 s (bands at 1 k-point) to 43 s (bands at 320 k-points) on 16 vCPUs (AMD EPYC), summing to 2.1 min.", "BoltzTraP2, band interpolation and Boltzmann transport (46 atoms, 3 bands, 242 irreducible k-points): 4 s on 4 vCPUs (AMD EPYC).", "Together these used 34 vCPU-minutes."]}}